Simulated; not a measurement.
{"formula": "BaVS3", "space_group": "Cc", "property": "band gap", "method": {"name": "HSE06, without phonons or spin–orbit coupling", "program": "dft", "known_error": "In our tests on 44 magnetic insulators of 3d metals, HSE06 missed the measured gap, mostly an edge of absorption, by 0.7 eV on average, and was usually too wide."}, "notes": ["HSE06 can open a false gap in a magnetic chalcogenide, pnictide or intermetallic compound of V, Cr, Fe, Co or Ni that is really a metal, or make a real gap far too wide: in one of our tests three times the measured one.", "The remaining notes are on the crystal's structure and ground state.", "r²SCAN can choose the wrong magnetic order, or give one to a crystal that really has none."], "caution": "The crystal's structure or ground state is in some doubt; see the notes after the results.", "structure": {"cell": {"a": 6.882, "b": 11.82, "c": 5.922, "beta": 99.84}, "sites": [["Ba", "4a", 0, 0.1703, 0], ["V", "4a", 0.0161, 0.457, 0.6855], ["S", "4a", 0.017, 0.2975, 0.5146], ["S", "4a", 0.2461, 0.4381, 0.0302], ["S", "4a", 0.2834, 0.0593, 0.4337]], "relaxed_in": "r²SCAN", "starting_structure": "a calculated one from the Open Quantum Materials Database"}, "values": {"band_gap_eV": 2.1, "gap_type": "direct", "valence_top_at": "Γ", "conduction_bottom_at": "Γ", "least_direct_gap_eV": 2.1}, "ground_state": {"method": "r²SCAN", "program": "dft", "energy_above_hull_meV_per_atom": 6, "band_gap_eV": 0.73, "magnetic_order": "ferromagnetic", "kind_of_order_is_decided_in_this_method": false}, "notes_on_the_results": {"notes": ["Both edges belong to the majority spin.", "The remaining notes are on the crystal's structure and ground state.", "The magnetic order is undecided, since the lowest states are too close to rank with confidence.", "The gap depends on the order: in r²SCAN and on the same k-points, another state, with opposed spins and no net moment, has a gap that is 0.11 eV wider."]}, "run_times": {"this_property": ["HSE06 single point with band energies (10 atoms, 36 k-points, bands at 5 k-points, spin-polarised): 40 s on 16 vCPUs (AMD EPYC)."]}}